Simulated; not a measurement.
{"material": "amorphous SiO₂/largely crystalline HfO₂ with an oxide layer of 75% Ac and 25% Pm", "family": "dipole layers between amorphous silica and largely crystalline hafnia", "design": {"dopant": "Ac", "codopant": "Pm", "share": 25}, "added_cations_1e14_per_cm2": {"Ac": 5.44, "Pm": 1.81}, "method": "Learned potentials made this structure. NEP89 quenched the two films, and PET-MAD relaxed them, and then, with every mass set to 25 u, melted the middle of the stack at 5000 K, held it at 3200 K for 4.5 ps, cooled it to 1400 K in 9 ps and then to 100 K, and relaxed it. r²SCAN in our DFT code at 500 eV (PAW, Γ point, dipole correction) then relaxed it for up to 12 steps, towards 0.12 eV/Å. Atoms tagged 0 stayed where the potentials put them, and those tagged 2 moved as one body. The undoped stacks' and crystalline oxides' values were calculated beforehand in our DFT code, with the same PAW files. A threshold shift is the vacuum step of a blank, which is the same stack with a layer of HfO₂, less this stack's. The learned potential is poor for open 4f shells, so it melted La in place of Pm, and only the DFT relaxation tells the two apart. There Pm is trivalent, with its 4f electrons held in the core, so their levels are left out of the gap.", "check_against_measurements": "This method missed its check: for six elements, differences between mean shifts were 0.32 V off, where 0.25 was allowed and predicting no change gives 0.44. That supports a large change's direction, and not its size. The other quantities are unchecked. No measured shift was compared for Ac. No measured shift was compared for Pm.", "limits": "There is no silicon channel, gate metal or fixed charge, and the layer was put at the interface by hand. The potentials have no explicit long-range electrostatics. PET-MAD's energies favour large dipoles more than r²SCAN's do, so it probably exaggerates differences between layers. The slab's free faces can set its gap. The melt's height is fixed by an assumed volume for each oxide, which the added thickness mostly repeats.", "note": "This is one small glass. Its step scatters from glass to glass by 0.6 to 1.2 V, depending on the layer, so only the mean of many is a prediction. A state's shares are as our DFT code divides it among the atoms, and another division would give other shares.", "caution": "Some of these results are doubtful; see the notes after them.", "zero_of_the_shifts": "The blank only adds HfO₂ to HfO₂, which should shift nothing, yet its vacuum step lies 0.26 ± 0.05 V from that of the stack with no layer, for an unknown cause. So the zero of these shifts is unsure by about that much, and those from the blank were mostly more negative than the measured ones.", "threshold_shift_of_all_cells_V": {"mean": -0.536, "standard_error": 0.059, "cells": 127, "mean_from_the_stack_with_no_layer": -0.267}, "r2SCAN": {"vacuum_step_hafnia_less_silica_eV": -2.487, "slab_gap_eV": 3.105, "highest_filled_state_shares": {"O": 0.9, "Si": 0.01, "Hf": 0.01, "Ac": 0.07, "Pm": 0.0}, "lowest_empty_state_shares": {"O": 0.4, "Si": 0.0, "Hf": 0.6, "Ac": 0.0, "Pm": 0.0}, "threshold_shift_V": 0.696, "largest_force_left_eV_per_angstrom": 0.074, "dopants": {"Ac": {"effective_coordination_number": 5.76, "oxygen_bond_angstrom": 2.558, "share_of_its_oxygens_on_Si": 0.46, "share_of_its_oxygens_on_Hf": 0.42}, "Pm": {"effective_coordination_number": 4.78, "oxygen_bond_angstrom": 2.335, "share_of_its_oxygens_on_Si": 0.44, "share_of_its_oxygens_on_Hf": 0.22}}, "Si_O_Si_bridges": 43, "oxygens_on_one_Si": 10, "O_O_bonds": 0}, "structure_from_the_learned_potentials": {"cell_angstrom": [10.5, 10.5, 30.0], "elements": "O O Si O Si O Si O O O O Si O Si O O Si O O O O O O Si O O O O Si O O O Si Si Si O O Si O O Si O Si O O Si Si O O Si O Si Si O Si Si O O O O O O O O O O O Si O O Si Si Hf O O Hf O Hf Hf O O O O O O Hf O Hf O O O O O Hf Hf O Hf Hf O O Hf Hf O O Hf Hf Hf O O Hf O Hf O O O O O O Hf Hf O O O Hf O Hf O O O O O O O O O O O O Hf O O O Hf Hf Ac Pm O O O Ac O O Ac O O Pm Ac O Ac O Ac O O O", "tags": "11100011000100101010111111001111011110100100110001010000101110011011010122222211221222221121222212211121121121211122221212121121112111112112112111111111111111111111", "positions_angstrom": [[7.339, 2.851, 10.498], [3.285, 5.635, 10.112], [0.613, 7.401, 11.391], [10.055, 2.446, 9.084], [4.059, 4.326, 6.134], [10.076, 6.903, 7.926], [3.257, 6.368, 11.541], [9.83, 0.579, 12.883], [9.13, 8.247, 6.047], [6.52, 6.773, 7.889], [8.006, 0.011, 5.979], [4.418, 8.949, 10.649], [5.602, 4.932, 6.068], [1.937, 6.441, 5.826], [1.12, 7.399, 9.877], [5.473, 0.71, 6.717], [6.119, 5.554, 12.099], [7.048, 4.171, 8.121], [6.959, 6.968, 12.362], [9.766, 10.467, 7.832], [9.15, 0.281, 10.321], [5.508, 8.044, 9.915], [3.492, 9.747, 9.597], [3.061, 0.817, 9.569], [4.865, 3.594, 9.545], [0.438, 9.013, 11.749], [3.003, 5.303, 5.288], [2.064, 6.485, 7.451], [9.604, 10.049, 11.69], [5.166, 2.539, 15.453], [2.073, 3.479, 9.521], [4.508, 5.768, 12.398], [3.913, 1.186, 6.561], [8.201, 7.553, 11.521], [6.479, 3.873, 9.647], [5.101, 9.916, 11.738], [1.697, 6.447, 12.205], [9.46, 9.825, 6.342], [6.481, 5.283, 10.545], [7.665, 1.368, 8.174], [1.809, 9.397, 6.084], [8.057, 7.743, 9.927], [6.841, 5.403, 7.066], [6.835, 9.361, 8.093], [8.402, 9.03, 12.199], [0.847, 2.572, 10.118], [6.793, 7.977, 8.948], [0.389, 10.054, 5.558], [3.007, 0.001, 5.851], [4.475, 0.879, 12.151], [3.948, 2.685, 5.842], [3.442, 4.282, 9.198], [1.074, 7.456, 8.287], [0.328, 6.162, 5.521], [9.141, 1.09, 8.848], [9.542, 6.713, 6.399], [3.202, 0.805, 13.115], [3.537, 4.511, 7.615], [4.042, 1.497, 10.7], [5.702, 1.573, 12.992], [9.638, 6.761, 11.748], [3.166, 1.264, 8.006], [1.465, 8.93, 7.646], [0.271, 3.06, 11.513], [3.449, 7.961, 11.462], [2.218, 7.992, 5.322], [3.187, 8.512, 15.573], [5.933, 1.392, 14.627], [8.254, 5.712, 6.286], [1.542, 1.061, 10.102], [6.946, 0.243, 7.223], [4.158, 9.785, 15.973], [9.858, 8.805, 24.274], [2.854, 2.308, 22.706], [8.103, 4.712, 24.701], [8.107, 0.898, 23.186], [9.852, 2.31, 22.703], [4.605, 0.898, 23.189], [4.468, 5.082, 19.27], [8.195, 1.028, 21.063], [2.854, 7.556, 22.689], [1.106, 9.95, 24.706], [5.351, 6.868, 15.845], [8.109, 9.954, 24.707], [9.856, 5.028, 22.887], [6.357, 8.807, 24.278], [6.355, 10.283, 22.897], [1.108, 6.144, 23.169], [4.348, 4.726, 17.34], [7.81, 3.482, 20.382], [4.603, 9.953, 24.712], [2.583, 9.362, 19.41], [9.861, 7.556, 22.687], [2.856, 3.561, 24.287], [6.355, 3.564, 24.282], [8.104, 2.268, 24.658], [2.937, 2.435, 20.501], [9.854, 3.562, 24.285], [9.857, 10.282, 22.891], [6.396, 0.718, 19.113], [4.384, 10.372, 19.141], [8.29, 5.043, 19.206], [4.607, 2.266, 24.663], [2.509, 4.22, 19.634], [6.356, 7.435, 20.613], [1.106, 0.897, 23.185], [9.779, 2.446, 20.544], [1.127, 6.834, 20.786], [1.106, 7.508, 24.645], [9.726, 7.719, 20.522], [1.106, 4.706, 24.703], [1.066, 5.476, 18.652], [3.276, 1.556, 18.74], [1.296, 6.926, 17.144], [6.356, 5.029, 22.881], [8.109, 7.514, 24.64], [6.351, 2.309, 22.702], [2.858, 5.026, 22.889], [2.984, 7.77, 20.497], [8.107, 6.147, 23.167], [6.362, 5.997, 19.151], [4.607, 4.71, 24.703], [7.797, 8.717, 20.16], [2.856, 8.805, 24.277], [1.118, 1.634, 20.949], [8.37, 10.371, 19.077], [1.102, 2.263, 24.66], [4.526, 6.329, 21.043], [4.879, 8.786, 20.377], [0.602, 1.146, 15.847], [6.358, 7.559, 22.688], [4.818, 9.492, 17.427], [10.194, 4.242, 19.775], [8.393, 6.674, 15.386], [3.142, 6.624, 18.804], [10.465, 8.705, 15.102], [4.61, 7.513, 24.64], [9.499, 1.537, 18.8], [6.384, 2.085, 20.617], [2.856, 10.281, 22.893], [9.695, 6.557, 18.866], [4.521, 1.036, 21.043], [4.606, 6.145, 23.168], [3.503, 6.583, 16.405], [2.904, 2.851, 16.361], [1.371, 10.38, 14.027], [8.676, 9.853, 17.213], [2.675, 5.299, 15.236], [4.907, 3.45, 20.317], [6.64, 4.98, 15.567], [5.417, 10.323, 15.026], [3.03, 0.428, 16.088], [8.608, 2.828, 12.517], [9.413, 3.904, 14.64], [6.723, 4.509, 13.141], [9.329, 2.397, 16.39], [0.86, 9.409, 17.326], [0.79, 4.22, 17.167], [0.176, 5.928, 15.084], [7.541, 1.421, 14.843], [8.02, 8.894, 15.106], [10.172, 9.383, 19.576], [8.156, 6.337, 21.06], [8.009, 4.216, 17.484]]}, "structure_after_r2SCAN": {"cell_angstrom": [10.5, 10.5, 30.0], "elements": "O O Si O Si O Si O O O O Si O Si O O Si O O O O O O Si O O O O Si O O O Si Si Si O O Si O O Si O Si O O Si Si O O Si O Si Si O Si Si O O O O O O O O O O O Si O O Si Si Hf O O Hf O Hf Hf O O O O O O Hf O Hf O O O O O Hf Hf O Hf Hf O O Hf Hf O O Hf Hf Hf O O Hf O Hf O O O O O O Hf Hf O O O Hf O Hf O O O O O O O O O O O O Hf O O O Hf Hf Ac Pm O O O Ac O O Ac O O Pm Ac O Ac O Ac O O O", "tags": "11100011000100101010111111001111011110100100110001010000101110011011010122222211221222221121222212211121121121211122221212121121112111112112112111111111111111111111", "positions_angstrom": [[7.31, 2.841, 10.442], [3.257, 5.682, 10.091], [0.641, 7.423, 11.378], [10.055, 2.446, 9.084], [4.059, 4.326, 6.134], [10.076, 6.903, 7.926], [3.274, 6.396, 11.532], [9.916, 0.599, 12.823], [9.13, 8.247, 6.047], [6.52, 6.773, 7.889], [8.006, 0.011, 5.979], [4.436, 8.967, 10.651], [5.602, 4.932, 6.068], [1.937, 6.441, 5.826], [1.134, 7.394, 9.868], [5.473, 0.71, 6.717], [6.143, 5.584, 12.052], [7.048, 4.171, 8.121], [6.986, 6.998, 12.332], [9.766, 10.467, 7.832], [9.144, 0.286, 10.308], [5.511, 8.044, 9.916], [3.5, 9.757, 9.602], [3.085, 0.829, 9.571], [4.851, 3.648, 9.564], [0.486, 9.042, 11.693], [3.003, 5.303, 5.288], [2.064, 6.485, 7.451], [9.654, 10.062, 11.653], [5.366, 2.52, 15.36], [2.068, 3.502, 9.479], [4.537, 5.785, 12.344], [3.913, 1.186, 6.561], [8.224, 7.58, 11.496], [6.466, 3.899, 9.638], [5.139, 9.941, 11.718], [1.713, 6.473, 12.203], [9.46, 9.825, 6.342], [6.509, 5.326, 10.496], [7.665, 1.368, 8.174], [1.809, 9.397, 6.084], [8.081, 7.768, 9.903], [6.841, 5.403, 7.066], [6.835, 9.361, 8.093], [8.442, 9.06, 12.167], [0.862, 2.597, 10.105], [6.793, 7.977, 8.948], [0.389, 10.054, 5.558], [3.007, 0.001, 5.851], [4.576, 0.937, 12.108], [3.948, 2.685, 5.842], [3.431, 4.318, 9.2], [1.074, 7.456, 8.287], [0.328, 6.162, 5.521], [9.141, 1.09, 8.848], [9.542, 6.713, 6.399], [3.331, 0.944, 13.109], [3.537, 4.511, 7.615], [4.104, 1.517, 10.652], [5.867, 1.608, 12.877], [9.663, 6.797, 11.735], [3.166, 1.264, 8.006], [1.465, 8.93, 7.646], [0.327, 3.111, 11.499], [3.462, 7.992, 11.475], [2.218, 7.992, 5.322], [3.394, 8.506, 15.348], [6.111, 1.392, 14.509], [8.254, 5.712, 6.286], [1.571, 1.087, 10.116], [6.946, 0.243, 7.223], [4.326, 9.773, 15.78], [10.13, 8.906, 24.022], [3.127, 2.409, 22.453], [8.376, 4.813, 24.449], [8.379, 0.999, 22.934], [10.125, 2.411, 22.45], [4.878, 0.999, 22.937], [4.721, 5.148, 18.976], [8.464, 1.087, 20.825], [3.127, 7.657, 22.437], [1.378, 10.051, 24.454], [5.564, 6.908, 15.574], [8.382, 10.055, 24.455], [10.129, 5.13, 22.634], [6.629, 8.908, 24.026], [6.627, 10.384, 22.645], [1.38, 6.244, 22.917], [4.553, 4.774, 17.079], [8.095, 3.554, 20.231], [4.875, 10.054, 24.46], [2.852, 9.433, 19.182], [10.134, 7.657, 22.434], [3.129, 3.662, 24.035], [6.628, 3.666, 24.03], [8.376, 2.369, 24.406], [3.215, 2.51, 20.228], [10.127, 3.663, 24.032], [10.13, 10.384, 22.638], [6.659, 0.797, 18.867], [4.647, 10.431, 18.881], [8.545, 5.07, 18.992], [4.88, 2.367, 24.41], [2.778, 4.298, 19.405], [6.615, 7.493, 20.338], [1.379, 0.998, 22.932], [10.056, 2.514, 20.288], [1.391, 6.916, 20.56], [1.378, 7.608, 24.393], [9.985, 7.768, 20.244], [1.379, 4.807, 24.45], [1.305, 5.498, 18.397], [3.535, 1.612, 18.518], [1.553, 6.934, 16.93], [6.628, 5.13, 22.629], [8.381, 7.615, 24.388], [6.624, 2.41, 22.45], [3.13, 5.127, 22.636], [3.261, 7.832, 20.224], [8.379, 6.248, 22.915], [6.634, 6.048, 18.887], [4.88, 4.811, 24.451], [8.046, 8.752, 19.838], [3.128, 8.906, 24.025], [1.395, 1.699, 20.73], [8.644, 10.449, 18.839], [1.374, 2.364, 24.407], [4.807, 6.388, 20.805], [5.152, 8.858, 20.134], [0.85, 1.396, 15.499], [6.63, 7.66, 22.436], [5.066, 9.483, 17.212], [10.462, 4.318, 19.596], [8.606, 6.742, 15.33], [3.44, 6.713, 18.562], [10.71, 8.804, 14.886], [4.882, 7.614, 24.388], [9.775, 1.632, 18.553], [6.649, 2.162, 20.355], [3.128, 10.382, 22.641], [9.938, 6.598, 18.622], [4.8, 1.116, 20.817], [4.879, 6.246, 22.916], [3.726, 6.588, 16.109], [3.017, 2.874, 16.003], [1.42, 10.516, 13.831], [8.938, 10.067, 16.966], [2.854, 5.307, 14.97], [5.189, 3.512, 20.022], [6.902, 4.978, 15.462], [5.574, 10.325, 14.835], [3.16, 0.364, 15.998], [8.605, 2.811, 12.44], [9.37, 3.95, 14.582], [6.757, 4.511, 13.048], [9.469, 2.365, 16.178], [1.139, 9.443, 17.056], [0.957, 4.237, 16.971], [0.324, 5.95, 14.883], [7.721, 1.401, 14.731], [8.123, 8.939, 14.956], [10.423, 9.446, 19.347], [8.408, 6.418, 20.835], [8.259, 4.092, 17.382]]}, "notes_on_the_results": {"known_limit": "Where our DFT code holds a lanthanide's 4f shell in the core, it uses pslibrary's PAW files with an added f projector. That projector was set by agreement with VASP, so a repeat in VASP isn't wholly independent. "}, "run_times": ["melt and quench of 2 cells with the learned potential PET-MAD, 64 runs (164 atoms): 2,032 to 6,404 s each on 4 vCPUs (AMD EPYC, Intel Xeon).", "r²SCAN relaxation in our DFT code, 127 runs (164 atoms): 385 to 2,608 s each on 16 vCPUs (AMD EPYC, Intel Xeon).", "HSE06 single point in our DFT code, 4 runs (164 atoms): 927 to 1,540 s each on 16 vCPUs (AMD EPYC)."]}